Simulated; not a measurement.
{"formula": "BaSr3Cu8(BO3)8", "space_group": "P222", "property": "Bader charges", "method": {"name": "r²SCAN+U (U = 3 eV on Cu), with Bader's analysis of the density", "program": "our DFT code", "known_error": "In our tests on over 100 crystals, our DFT code's and VASP's mean charges of an element differed by 0.01 e in the median, and by about 0.3 e at most, in perchlorates, where our DFT code's match a calculation with all the electrons."}, "notes": ["A Bader charge is not an oxidation state: in a salt it's usually smaller, and in an alloy it also counts how the atoms share the space.", "Our own script averages the atoms' charges, and gives any maximum of the density on a bond between two like atoms of a non-metal or metalloid to those atoms.", "The remaining notes are on the crystal's structure and ground state.", "In our tests on ten oxides and oxychlorides of divalent Cu, the gap in r²SCAN with a U missed measured ones by 0.4 eV on average, and was from 1.0 too narrow to 0.4 too wide.", "r²SCAN+U can choose the wrong magnetic order, or give one to a crystal that really has none."], "values": {"mean_charges_e": {"Ba": 1.66, "Sr": 1.69, "Cu": 1.18, "B": 2.41, "O": -1.48}, "mean_basin_volumes_Å3": {"Ba": 23.3, "Sr": 16.9, "Cu": 12.6, "B": 1.7, "O": 15.2}}, "structure": {"cell": {"a": 6.836, "b": 8.991, "c": 9.018}, "sites": [["Ba", "1a", 0, 0, 0], ["Sr", "1b", 0.5, 0, 0], ["Sr", "1g", 0, 0.5, 0.5], ["Sr", "1h", 0.5, 0.5, 0.5], ["Cu", "4u", 0.2143, 0.3872, 0.885], ["Cu", "4u", 0.2985, 0.1152, 0.3865], ["B", "4u", 0.2434, 0.296, 0.2063], ["B", "4u", 0.2695, 0.2074, 0.7038], ["O", "4u", 0.1971, 0.399, 0.1002], ["O", "4u", 0.2429, 0.3557, 0.6706], ["O", "4u", 0.2566, 0.176, 0.853], ["O", "4u", 0.2599, 0.3294, 0.3551], ["O", "4u", 0.2696, 0.1474, 0.1746], ["O", "4u", 0.3111, 0.1012, 0.5999]], "relaxed_in": "r²SCAN+U (U = 3 eV on Cu)", "starting_structure": "a calculated one from the Materials Project"}, "ground_state": {"method": "r²SCAN+U", "program": "our DFT code", "energy_above_hull_meV_per_atom": 24, "magnetic_order": "antiferromagnetic"}, "run_times": {"this_property": ["Our DFT code, r²SCAN+U single point with Bader charges (44 atoms, 80 k-points, spin-polarised): 4.8 min on 16 vCPUs (Intel Xeon)."]}}